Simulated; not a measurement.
{"formula": "HfSiS", "space_group": "P4/nmm", "property": "band gap", "method": {"name": "HSE06, without phonons or spin–orbit coupling, but for the values that name the coupling", "program": "dft", "known_error": "In our tests HSE06 closed several narrow gaps, of up to 0.3 eV, and an optical one of 0.75 eV. A zero can also be false where the real crystal has a lower symmetry."}, "notes": ["The calculation keeps the crystal's symmetry, so it could miss a gap that needs orbitals or charges to order, or atoms to pair."], "structure": {"origin_choice": 2, "cell": {"a": 3.524, "c": 8.035}, "sites": [["Hf", "2c", 0.25, 0.25, 0.2673], ["Si", "2a", 0.75, 0.25, 0], ["S", "2c", 0.25, 0.25, 0.6214]], "relaxed_in": "r²SCAN", "starting_structure": "a measured one from the Crystallography Open Database"}, "values": {"band_gap_eV": 0.0, "band_gap_with_spin_orbit_eV": 0.0}, "measured": ["Measured: band gap 0 eV (PbFCl-type tetragonal, metallic, no gap)."], "ground_state": {"method": "r²SCAN", "program": "dft", "energy_above_hull_meV_per_atom": 0, "band_gap_eV": 0.0, "band_gap_with_spin_orbit_eV": 0.0, "magnetic_order": "none"}, "notes_on_the_results": {"notes": ["The valence and conduction bands overlap, by at least 0.49 eV.", "When HSE06 is made self-consistent with spin–orbit coupling, any gap is still under 0.05 eV."]}, "run_times": {"this_property": ["HSE06 single point with band energies (6 atoms, 144 k-points, bands at 10 k-points): 1.8 min on 16 vCPUs (AMD EPYC).", "HSE06+SOC single point with band energies (6 atoms, 144 k-points, bands at 4 k-points): 5.0 min on 16 vCPUs (Intel Xeon).", "Together these used 1.8 vCPU-hours."]}}